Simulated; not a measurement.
{"material": "amorphous Si₆₅Na₂₂Ba₁₃ oxide", "family": "silicate glasses and oxynitrides", "design": {"base": "Si", "second": "Na", "second_percent": 22, "third": "Ba", "third_percent": 13, "fourth": null, "fourth_percent": 0, "nitrogen": 0}, "nominal_atomic_percent": {"Ba": 5.12, "Na": 8.66, "O": 60.63, "Si": 25.59}, "method": "One cell of this glass, which learned potentials quenched from the melt and DFT then relaxed. One cell's values scatter about the glass's. Springs kept the hot anions from pairing. So fast a quench leaves more disorder than a real glass has, and the composition may really crystallise or unmix. VASP then calculated the cells in r²SCAN+rVV10 at one k-point, without spin. A cell counts as relaxed if no force is over 0.15 eV/Å. A learned potential proposes how the ions follow a strain or a field, and directions in which it slides are pinned. That can leave one cell's modulus a fifth too high. The moduli are Voigt's averages, an upper bound. Neighbours are counted within 1.32 times the cation's usual distance to its three nearest anions, and their means are over the cations. The mean bond length averages each kind of bond's median. The formation energy is from the elements' crystals and molecules, whose runs had their own cutoff and k-meshes, with no correction. The electrons' responses are plain r²SCAN's. The spectrum is of independent electrons on a finer mesh, with the empty bands raised by HSE06's shift. Tauc's line is fitted where α is 30,000 to 200,000 per cm, and no gap is given where it ends well below the cells' lowest transitions. The index is at 633 nm, from ε∞ in a finite field, with that spectrum's dispersion.", "check_against_measurements": {"summary": "Against measurements on dense films and bulk glasses of oxides and oxynitrides, this method's mean error, and its root-mean-square error in a change, were: density 1% low and 5% (45 cases); Young's modulus 18% low and 21% (29 cases); index 1% high and 3% (34 cases); dielectric constant κ 3% low and 37% (76 cases); Tauc gap 13% low and 23% (31 cases, and 1 with no value). Over amorphous materials of all sorts, they were 1% high and 2% for 50 bond lengths, and 1% high and 13% for 53 coordination numbers. No formation energy or thermal conductivity was compared.", "properties": {"density": {"bar": "met", "least_change_taken_as_resolved": "12%"}, "Young's modulus": {"bar": "missed, with an error in a change of 21% (23% among films), against a bar of 11% and 64% for predicting no change", "least_change_taken_as_resolved": "26%"}, "refractive index": {"bar": "missed, with an error in a change of 4.1% among films, against a bar of 3.5% and 19% for predicting no change", "least_change_taken_as_resolved": "7%"}, "dielectric constant κ": {"bar": "missed, with an error in a change of 37% (45% among films), against a bar of 15% and 90% for predicting no change", "least_change_taken_as_resolved": "57%"}, "Tauc gap": {"bar": "missed, with an error in a change of 23%, against a bar of 9% and 39% for predicting no change", "least_change_taken_as_resolved": "26%"}, "mean bond length": {"bar": "missed, with an error in a change of 2.7% among films, against a bar of 2% and 22% for predicting no change", "least_change_taken_as_resolved": "4%"}, "mean coordination number": {"bar": "missed, with an error in a change of 13% (15% among films), against a bar of 10% and 69% for predicting no change", "least_change_taken_as_resolved": "17%"}}}, "atoms_in_the_cell": {"Ba": 5, "Na": 8, "O": 59, "Si": 25}, "density_g_per_cm3": 2.859, "mean_coordination": 4.684, "mean_bond_length_angstrom": 2.042, "formation_energy_ev_per_atom": -2.951, "static_dielectric_constant": 5.839, "refractive_index": 1.53, "tauc_gap_ev": 6.179, "electronic_dielectric_constant": 2.31, "hse06_gap_between_levels_at_gamma_ev": 5.515, "failures": ["It gave no elastic constants. They came out unstable, which this method's noise can cause."], "structure_from_the_learned_potential": {"cubic_cell_side_angstrom": 11.387, "positions_angstrom": {"Ba": [[4.432, 8.565, 9.771], [9.709, 4.524, 4.564], [9.68, 4.147, 8.242], [3.008, 10.32, 5.845], [8.138, 3.057, 0.533]], "Na": [[0.118, 1.458, 5.612], [6.633, 9.952, 1.481], [4.387, 0.894, 1.513], [4.852, 5.491, 7.959], [7.454, 6.608, 6.842], [0.402, 8.239, 4.703], [2.205, 5.243, 9.655], [4.974, 0.625, 8.066]], "O": [[0.69, 1.334, 3.201], [0.322, 3.773, 6.356], [2.461, 10.798, 2.558], [9.014, 11.198, 6.157], [9.465, 2.384, 6.09], [2.421, 7.93, 5.888], [10.361, 7.414, 0.017], [4.727, 4.015, 4.487], [7.691, 7.643, 11.298], [0.09, 6.242, 3.793], [8.251, 5.131, 10.346], [11.189, 10.486, 2.177], [9.427, 6.624, 7.768], [2.677, 2.785, 5.653], [1.415, 5.804, 1.467], [10.242, 2.877, 10.349], [6.144, 6.697, 9.384], [5.026, 2.732, 6.776], [4.187, 8.999, 3.429], [2.683, 5.589, 3.734], [1.5, 7.378, 10.767], [2.143, 3.254, 8.236], [0.584, 6.735, 7.271], [3.073, 6.982, 8.364], [9.181, 9.678, 0.664], [5.638, 2.205, 0.203], [9.969, 2.874, 2.384], [6.002, 10.69, 5.316], [5.103, 6.464, 3.616], [4.152, 4.243, 10.679], [2.627, 5.241, 6.61], [3.678, 1.797, 9.809], [5.92, 3.002, 9.113], [6.187, 5.576, 0.423], [3.702, 6.554, 0.343], [11.089, 8.377, 9.024], [0.916, 3.828, 3.065], [7.309, 1.599, 7.407], [1.042, 1.408, 9.799], [10.345, 8.858, 6.606], [2.605, 0.603, 7.761], [8.983, 7.581, 2.257], [5.488, 8.177, 5.591], [4.328, 9.828, 0.862], [7.144, 4.35, 7.162], [6.754, 8.437, 3.258], [9.006, 9.168, 4.388], [7.674, 9.058, 6.693], [0.752, 2.401, 0.809], [0.807, 10.563, 4.637], [4.637, 1.351, 4.586], [4.345, 4.55, 1.966], [6.15, 0.248, 2.733], [10.43, 0.555, 0.043], [0.313, 9.671, 11.166], [7.336, 1.459, 4.805], [5.27, 9.833, 7.676], [8.187, 6.613, 4.638], [2.292, 8.302, 1.773]], "Si": [[10.619, 10.483, 0.677], [1.855, 3.807, 6.669], [2.22, 6.828, 7.001], [2.203, 7.023, 0.815], [0.147, 2.613, 2.317], [2.324, 1.713, 8.848], [8.325, 1.31, 6.102], [4.871, 2.769, 10.347], [3.372, 9.505, 2.077], [4.26, 2.731, 5.346], [4.192, 5.148, 3.476], [6.448, 3.007, 7.56], [6.126, 9.474, 6.396], [8.262, 7.86, 3.694], [5.356, 8.005, 3.971], [0.931, 11.115, 3.164], [11.31, 1.855, 10.89], [9.034, 8.025, 0.715], [10.642, 7.597, 7.656], [7.131, 6.228, 10.552], [1.205, 5.421, 3.069], [0.101, 8.199, 10.545], [4.637, 5.213, 0.526], [6.088, 0.568, 4.251], [9.044, 9.591, 5.961]]}}, "structure_relaxed_by_dft": {"cubic_cell_side_angstrom": 11.348, "positions_angstrom": {"Ba": [[4.431, 8.566, 9.746], [9.66, 4.524, 4.617], [9.683, 4.113, 8.238], [3.018, 10.287, 5.821], [8.116, 3.183, 0.584]], "Na": [[0.132, 1.437, 5.613], [6.579, 9.897, 1.455], [4.367, 0.9, 1.5], [4.815, 5.465, 7.897], [7.407, 6.566, 6.846], [0.404, 8.221, 4.647], [2.172, 5.265, 9.555], [4.979, 0.624, 8.075]], "O": [[0.646, 1.331, 3.248], [0.324, 3.784, 6.333], [2.439, 10.774, 2.595], [8.991, 11.139, 6.115], [9.458, 2.353, 6.108], [2.424, 7.886, 5.8], [10.307, 7.384, 0.002], [4.711, 3.978, 4.447], [7.633, 7.657, 11.218], [0.068, 6.224, 3.782], [8.249, 5.16, 10.281], [11.149, 10.437, 2.19], [9.407, 6.567, 7.681], [2.664, 2.754, 5.635], [1.393, 5.789, 1.461], [10.217, 2.913, 10.378], [6.124, 6.68, 9.28], [5.009, 2.745, 6.763], [4.161, 8.958, 3.417], [2.683, 5.603, 3.721], [1.483, 7.358, 10.713], [2.133, 3.23, 8.219], [0.615, 6.696, 7.251], [3.087, 7.01, 8.308], [9.131, 9.639, 0.691], [5.623, 2.264, 0.248], [9.94, 2.923, 2.412], [6.018, 10.627, 5.282], [5.115, 6.426, 3.587], [4.121, 4.255, 10.6], [2.658, 5.212, 6.6], [3.666, 1.78, 9.814], [5.912, 2.974, 9.09], [6.161, 5.581, 0.377], [3.685, 6.559, 0.342], [11.03, 8.342, 8.972], [0.968, 3.81, 3.084], [7.274, 1.553, 7.383], [1.025, 1.396, 9.787], [10.34, 8.807, 6.549], [2.617, 0.582, 7.759], [8.915, 7.482, 2.22], [5.462, 8.132, 5.583], [4.285, 9.826, 0.857], [7.17, 4.308, 7.128], [6.726, 8.421, 3.241], [9.003, 9.111, 4.337], [7.67, 8.998, 6.66], [0.769, 2.361, 0.852], [0.778, 10.526, 4.672], [4.629, 1.316, 4.596], [4.318, 4.534, 1.933], [6.122, 0.232, 2.708], [10.369, 0.564, 0.072], [0.283, 9.65, 11.116], [7.323, 1.454, 4.783], [5.269, 9.81, 7.654], [8.122, 6.584, 4.633], [2.25, 8.291, 1.764]], "Si": [[10.565, 10.451, 0.696], [1.858, 3.788, 6.651], [2.24, 6.811, 6.946], [2.177, 7.008, 0.806], [0.153, 2.618, 2.351], [2.316, 1.693, 8.844], [8.308, 1.288, 6.084], [4.857, 2.774, 10.326], [3.339, 9.485, 2.082], [4.248, 2.708, 5.33], [4.18, 5.127, 3.448], [6.443, 2.983, 7.54], [6.123, 9.426, 6.376], [8.224, 7.813, 3.664], [5.336, 7.97, 3.96], [0.905, 11.078, 3.196], [11.269, 1.855, 10.893], [8.977, 7.989, 0.697], [10.62, 7.55, 7.6], [7.102, 6.235, 10.465], [1.201, 5.41, 3.068], [0.083, 8.177, 10.492], [4.612, 5.208, 0.497], [6.08, 0.548, 4.229], [9.034, 9.533, 5.912]]}}, "run_times": ["melt and quench on the learned potential PET-MAD-S 1.6 (with VASP's single points, to correct its pressure), 6 runs (97 to 103 atoms): 6,855 to 7,268 s each on 4 vCPUs (AMD EPYC).", "r²SCAN+rVV10 relaxation in VASP, 6 runs (97 to 103 atoms): 733 to 5,007 s each on 16 vCPUs (AMD EPYC, Intel Xeon).", "r²SCAN response to a field in VASP, 4 runs (97 to 103 atoms): 869 to 2,387 s each on 16 vCPUs (AMD EPYC, Intel Xeon).", "r²SCAN response to a field in VASP (again, by damped steps, as the Born charges had missed their sum rule), 2 runs (97 atoms): 1,103 to 3,119 s each on 16 vCPUs (AMD EPYC, Intel Xeon).", "r²SCAN+rVV10 force constants in VASP, 4 runs (97 to 103 atoms): 839 to 1,361 s each on 16 vCPUs (AMD EPYC, Intel Xeon).", "r²SCAN+rVV10 elastic constants in VASP, 5 runs (97 to 103 atoms): 1,803 to 2,323 s each on 16 vCPUs (AMD EPYC, Intel Xeon).", "HSE06 levels in VASP, 4 runs (97 to 103 atoms): 129 to 277 s each on 16 vCPUs (AMD EPYC, Intel Xeon).", "r²SCAN optical spectrum in VASP, 4 runs (97 to 103 atoms): 404 to 1,097 s each on 16 vCPUs (AMD EPYC, Intel Xeon).", "r²SCAN+rVV10 elastic constants in VASP, with no result: 1,615 s on 16 vCPUs (AMD EPYC)."]}